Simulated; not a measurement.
{"material": "Hf0.5Zr0.5O2 with Sr on 6.25% of the cation sites and compensating vacancies on 3.12% of the O sites, as a (111) film at -2% biaxial strain", "series": ["Hf0.5Zr0.5O2 with n Sr on cation sites and n anion vacancies, in a cell of 32 formula units, as a (111) film at -2% strain: the number n changes", "Hf0.5Zr0.5O2 with 2 Sr on cation sites and 2 anion vacancies, in a cell of 32 formula units, as a (111) film: the strain changes", "Fluorite oxides with 2 Sr on cation sites and 2 anion vacancies, in a cell of 32 formula units, as a (111) film at -2% strain: the host changes", "Hf0.5Zr0.5O2 with 2 X on cation sites and 2 anion vacancies, in a cell of 32 formula units, as a (111) film at -2% strain: the element X changes"], "method": "Plane-wave PAW DFT in our DFT code, with static nuclei, in a neutral periodic cell of 32 formula units, Hf15Zr15Sr2O62. Structures were searched with the learned potential PET-MAD, which also proposed the steps, and relaxed on r²SCAN+rVV10's forces at the k-point (¼, ¼, ¼). Values in r²SCAN, PBEsol and LDA are each relaxed again in that functional, on its own lattice, and HSE06's are single points on the r²SCAN+rVV10 structures. Energies, gaps and charges are taken on four k-points that include Γ, after a search for lower electronic states, which also tries spin in the main method, and in the others if the gap is narrow. A gap is between the last filled and the first empty level there, a defect's included. The smooth cutoff is centred at 570 eV, or 510 eV in HSE06. The film is a bulk cell with no surfaces, whose plane is held at this strain from the same composition's stress-free polar phase (positive is tensile). It can stretch and shear out of that plane. The polar phase's long axis is a, its polar and spacer layers alternate along b, and its polar axis is c. Space groups are those of the pure oxides. The starting state was tested for a plateau by relaxing its atoms further, towards 0.001 eV/Å, and then its cell if they moved, and any fall of over 0.5 meV per formula unit was kept. The reversed states and any minimum on a route weren't tested so. The cations are in one fixed quasi-random arrangement. Coordinations are Hoppe's effective ones, with their weighted bond lengths. The dopants' and vacancies' sites aren't searched again in the reversed state, so it can differ in energy. Uniform reversal is a climbing elastic band on which the rows of anions along c are held in step, as is the ions' net shift along a and b. The atoms are otherwise free. A barrier is its top over the starting state. That top wasn't tested for a second unstable direction, so a lower way may lie beside it. The polarisation is half the charge that a reversal moves along c, by Berry phases. Those phases, and the images' and the reversed state's energies, are at (¼, ¼, ¼). The steepest slope is the field along c at which the band's own path would run downhill throughout. Nothing is relaxed in a field, so it only estimates the intrinsic coercive field. Real films switch by nuclei and moving walls, at lower fields. The free path holds no atoms, and its barrier depends on the cell's size. It was searched with PET-MAD, on which its way between the saddles rests. The other methods have only the saddle that is highest in the main one.", "known_errors": ["The checks against measurements give mean differences, for r²SCAN+rVV10 unless another method is named. Our marks were set beforehand. A value's is in brackets, and changes between compositions or stresses have to be within 50% of their size, with 80% going the right way.", "The polarisation by the tetragonal route, against spontaneous ones inferred from Y-doped HfO2 films: 12% off on 3 values (mark 20%). This met our marks.", "That polarisation, against √3 times the remanent one of (111) HfO2 films with Ce, Y or Zr: 2.1 times as large on 5 values (mark 20%); the changes are 46% off; 2 of 2 go the right way. This missed our marks. A remanent value counts only the part of a film that is polar and switches.", "The steepest slope of a uniform reversal's energy against its polarisation, on the route where it's least, against the coercive fields along c of (111) HfO2 films with Ce, Y or Zr: 7.7 times as large on 5 values (mark 50%). This missed our marks. Films switch by nuclei and moving walls.", "Barriers have no measured values. Other dopants weren't checked, nor the effects of vacancies or strain.", "VASP's r²SCAN+rVV10 differs by 4% on 22 barriers (of 74 meV per formula unit on average).", "In undoped crystals, on 24 barriers (of 106 meV per formula unit on average), the differences from the RPA are 5% for r²SCAN+rVV10, 7% for r²SCAN, 5% for PBEsol, 9% for LDA and 12% for HSE06.", "The free path is searched twice, the second time harder, and the lower sound one is kept. ", "Our DFT code warns that the Berry phases' mesh is coarse, but 2×2×4 k-points changed 15 polarisations by 0.3% at most.", "Another quasi-random arrangement of the dopants changed 48 uniform barriers by 11% on average, and 37 meV per formula unit at most."], "doubts": ["Some of these results are doubtful; see the notes after them."], "starting_state": {"r²SCAN+rVV10": {"a_b_c_A": [5.234, 5.021, 5.091], "angles_deg": [88.2, 88.4, 88.4], "volume_per_cation_site_A3": 33.41, "by_element": {"Sr": {"coordination": 6.5, "bond_A": 2.449, "bader_charge_e": 1.6}, "Hf": {"coordination": 6.6, "bond_A": 2.113, "bader_charge_e": 2.72}, "Zr": {"coordination": 6.4, "bond_A": 2.124, "bader_charge_e": 2.67}, "O": {"coordination": 3.3, "bond_A": 2.121, "bader_charge_e": -1.36}}, "mean_anion_shifts_from_fluorite_A": {"tetragonal_along_a": 0.346, "polar_along_c": 0.269, "antipolar_along_c": 0.263}, "mean_stress_in_the_plane_GPa": -7.0}, "gap_eV": {"r²SCAN+rVV10": 4.23, "HSE06": 5.35}}, "uniform_reversal": {"by the tetragonal structure": {"motion": "The threefold oxygens go back through their fluorite sites, and the same layers end polar.", "no_band_to_a_reversed_state": "In r²SCAN+rVV10 the reversed state relaxed to a structure nearer to the tetragonal phase. It ended 0.36 Å rms from the pure tetragonal phase, with 3 atoms over 0.7 Å from its sites, and 19% of the way to the antipolar phase.", "r²SCAN+rVV10": {"tetragonal_minimum": "a distorted one, in which only 31% of the Hf and Zr that could have eight bonds keep them", "anions'_mean_travel_against_the_cations_A": 0.223, "effective_charge_of_an_anion_over_that_travel_e": -1.95, "images": {"charge_switched_uC_per_cm2": [0.0, 6.2, 12.7, 19.9, 25.9, 34.4, 40.5], "energy_meV_per_formula_unit": [0.0, 7.4, 16.9, 25.0, 30.0, 16.4, 4.3], "largest_force_left_eV_per_A": 0.04}}, "top": {"r²SCAN+rVV10": {"a_b_c_A": [5.234, 5.061, 5.084], "angles_deg": [87.9, 88.5, 88.0], "volume_per_cation_site_A3": 33.62, "by_element": {"Sr": {"coordination": 7.4, "bond_A": 2.471, "bader_charge_e": 1.59}, "Hf": {"coordination": 6.3, "bond_A": 2.109, "bader_charge_e": 2.72}, "Zr": {"coordination": 6.4, "bond_A": 2.131, "bader_charge_e": 2.68}, "O": {"coordination": 3.2, "bond_A": 2.125, "bader_charge_e": -1.36}}, "mean_anion_shifts_from_fluorite_A": {"tetragonal_along_a": 0.295, "polar_along_c": 0.123, "antipolar_along_c": 0.12}, "mean_stress_in_the_plane_GPa": -5.2}, "gap_eV": {"r²SCAN+rVV10": 4.36, "HSE06": 5.5}}}, "with the layers changing roles": {"motion": "The spacer layers turn polar as the polar ones turn into spacers. Halfway is the Pbcn structure, or the tetragonal one where the antipolar shift vanishes.", "barrier_meV_per_formula_unit": {"r²SCAN+rVV10": 71.1, "r²SCAN": 67.6, "PBEsol": 66.8, "HSE06": 66.9}, "polarisation_uC_per_cm2": {"r²SCAN+rVV10": 47.0, "r²SCAN": 44.7, "PBEsol": 46.4}, "steepest_slope_as_a_field_there_and_back_MV_per_cm": {"r²SCAN+rVV10": [7.3, 2.3], "r²SCAN": [6.6, 1.6], "PBEsol": [7.0, 1.5]}, "reversed_state's_energy_meV_per_formula_unit": {"r²SCAN+rVV10": 67.2, "r²SCAN": 65.3, "PBEsol": 64.8}, "antipolar_shift_near_halfway_A": {"r²SCAN+rVV10": 0.06, "r²SCAN": 0.06, "PBEsol": 0.05}, "r²SCAN+rVV10": {"polarisation_normal_to_the_film_uC_per_cm2": 28.0, "anions'_mean_travel_against_the_cations_A": 0.513, "effective_charge_of_an_anion_over_that_travel_e": -1.97, "images": {"charge_switched_uC_per_cm2": [0.0, 8.0, 15.3, 22.5, 27.8, 33.0, 38.7, 45.1, 54.1, 64.4, 74.2, 82.3, 94.1], "energy_meV_per_formula_unit": [0.0, 5.9, 14.2, 20.0, 23.0, 24.6, 26.0, 32.2, 43.3, 58.4, 68.0, 71.2, 67.2], "largest_force_left_eV_per_A": 0.05}}, "top": {"r²SCAN+rVV10": {"a_b_c_A": [5.24, 5.044, 5.086], "angles_deg": [88.0, 88.4, 88.1], "volume_per_cation_site_A3": 33.55, "by_element": {"Sr": {"coordination": 6.5, "bond_A": 2.412, "bader_charge_e": 1.58}, "Hf": {"coordination": 6.3, "bond_A": 2.102, "bader_charge_e": 2.71}, "Zr": {"coordination": 6.3, "bond_A": 2.122, "bader_charge_e": 2.68}, "O": {"coordination": 3.2, "bond_A": 2.12, "bader_charge_e": -1.36}}, "mean_anion_shifts_from_fluorite_A": {"tetragonal_along_a": 0.316, "polar_along_c": -0.176, "antipolar_along_c": 0.215}, "mean_stress_in_the_plane_GPa": -7.8}, "gap_eV": {"r²SCAN+rVV10": 4.06, "HSE06": 5.18}}}, "across the cation planes": {"motion": "The threefold oxygens go on through a plane of cations, by the Pbcm structure. That moves charge the opposite way to the other two routes.", "barrier_meV_per_formula_unit": {"r²SCAN+rVV10": 117.8, "r²SCAN": 128.8, "PBEsol": 121.2, "LDA": 119.6, "HSE06": 141.9}, "polarisation_uC_per_cm2": {"r²SCAN+rVV10": 61.9, "r²SCAN": 63.5, "PBEsol": 63.0, "LDA": 63.5}, "steepest_slope_as_a_field_there_and_back_MV_per_cm": {"r²SCAN+rVV10": [15.3, 17.8], "r²SCAN": [16.1, 18.4], "PBEsol": [15.4, 18.0], "LDA": [15.7, 18.6]}, "reversed_state's_energy_meV_per_formula_unit": {"r²SCAN+rVV10": 0.6, "r²SCAN": 2.8, "PBEsol": 2.7, "LDA": 1.1}, "r²SCAN+rVV10": {"polarisation_normal_to_the_film_uC_per_cm2": 36.9, "anions'_mean_travel_against_the_cations_A": 0.662, "effective_charge_of_an_anion_over_that_travel_e": -2.01, "images": {"charge_switched_uC_per_cm2": [0.0, 5.6, 14.9, 28.7, 46.7, 66.7, 81.6, 95.0, 106.6, 116.6, 123.8], "energy_meV_per_formula_unit": [0.0, 2.9, 18.2, 61.0, 100.4, 117.9, 107.7, 78.9, 38.7, 8.2, 0.6], "largest_force_left_eV_per_A": 0.07}}, "top": {"r²SCAN+rVV10": {"a_b_c_A": [5.257, 4.971, 5.045], "angles_deg": [89.3, 88.6, 88.7], "volume_per_cation_site_A3": 32.94, "by_element": {"Sr": {"coordination": 6.5, "bond_A": 2.475, "bader_charge_e": 1.59}, "Hf": {"coordination": 6.1, "bond_A": 2.101, "bader_charge_e": 2.71}, "Zr": {"coordination": 6.1, "bond_A": 2.116, "bader_charge_e": 2.66}, "O": {"coordination": 3.0, "bond_A": 2.103, "bader_charge_e": -1.35}}, "mean_anion_shifts_from_fluorite_A": {"tetragonal_along_a": 0.34, "polar_along_c": 0.618, "antipolar_along_c": 0.621}, "mean_stress_in_the_plane_GPa": -5.3}, "gap_eV": {"r²SCAN+rVV10": 4.01, "HSE06": 5.07}}}}, "easiest_uniform_route": {"r²SCAN+rVV10": "with the layers changing roles", "r²SCAN": "with the layers changing roles", "PBEsol": "with the layers changing roles", "HSE06": "with the layers changing roles"}, "lowest_free_path_found": {"search": "PET-MAD relaxed 8 paths, towards 2 reversed states. The one that was kept, by its r²SCAN+rVV10 top, began as the route across the cation planes, taken by single rows of oxygen. It has 7 high summits in PET-MAD, of which r²SCAN+rVV10 refined 1.", "barrier_meV_per_formula_unit": {"r²SCAN+rVV10": 20.2, "r²SCAN": 23.3, "PBEsol": 21.1, "LDA": 20.4, "HSE06": 27.9}, "PET-MAD": {"deepest_well_on_the_way_under_both_polar_states_meV_per_formula_unit": 27}, "r²SCAN+rVV10": {"barrier_eV_per_cell": 0.65, "barrier_over_the_lowest_uniform_one": 0.28, "rows_of_oxygen_at_the_top": {"under a fifth of the way": 6, "on their way": 2, "over four fifths of the way": 0}}, "top": {"r²SCAN+rVV10": {"a_b_c_A": [5.247, 4.991, 5.07], "angles_deg": [88.8, 88.5, 88.6], "volume_per_cation_site_A3": 33.16, "by_element": {"Sr": {"coordination": 6.7, "bond_A": 2.468, "bader_charge_e": 1.6}, "Hf": {"coordination": 6.6, "bond_A": 2.11, "bader_charge_e": 2.71}, "Zr": {"coordination": 6.4, "bond_A": 2.122, "bader_charge_e": 2.67}, "O": {"coordination": 3.2, "bond_A": 2.118, "bader_charge_e": -1.35}}, "mean_anion_shifts_from_fluorite_A": {"tetragonal_along_a": 0.355, "polar_along_c": 0.344, "antipolar_along_c": 0.346}, "mean_stress_in_the_plane_GPa": -7.5}, "gap_eV": {"r²SCAN+rVV10": 4.44, "HSE06": 5.56}}}, "changes": {"from": "Hf0.5Zr0.5O2 with Sr on 6.25% of the cation sites and compensating vacancies on 3.12% of the O sites, as a (111) film at 0% biaxial strain", "the barrier to uniform reversal with the layers changing roles, in meV per formula unit": {"r²SCAN+rVV10": 11.6, "r²SCAN": 11.6, "PBEsol": 12.9, "HSE06": 13.6, "methods_agree_on_the_sign": "yes among these, but there is no value in LDA", "note": "The other case's record lists a doubt on this."}, "the barrier to uniform reversal across the cation planes, in meV per formula unit": {"r²SCAN+rVV10": -15.0, "r²SCAN": -12.3, "PBEsol": -11.9, "LDA": -14.6, "HSE06": -11.7, "methods_agree_on_the_sign": "yes"}, "the barrier on the lowest free path found, in meV per formula unit": {"r²SCAN+rVV10": -3.9, "r²SCAN": -6.1, "PBEsol": -5.3, "LDA": -4.1, "HSE06": -6.6, "methods_agree_on_the_sign": "yes"}, "the polarisation that reverses across the cation planes, in μC/cm²": {"r²SCAN+rVV10": -0.3, "r²SCAN": -0.1, "PBEsol": 0.4, "LDA": 1.0, "methods_agree_on_the_sign": "too close to tell"}}, "r²SCAN+rVV10_structure_at_the_top_with_the_layers_changing_roles": {"cell_A": [[10.477, 0.196, 0.148], [0.138, 10.086, 0.148], [0.138, 0.196, 10.169]], "fractional_positions": {"Sr": "0.9934 0.9851 0.0149; 0.2465 0.4984 0.2673", "Hf": "0.0126 0.0041 0.5301; 0.9869 0.2692 0.7829; 0.0155 0.4867 0.5252; 0.9829 0.7633 0.2871; 0.2641 0.2642 0.5285; 0.2634 0.7653 0.5291; 0.4885 0.2447 0.2791; 0.4842 0.2696 0.7841; 0.5140 0.5160 0.0157; 0.5086 0.4889 0.5269; 0.4811 0.7676 0.2867; 0.7421 0.0227 0.7682; 0.7585 0.2656 0.0363; 0.7637 0.2720 0.5367; 0.7578 0.7524 0.0427", "Zr": "0.9770 0.2608 0.2809; 0.0125 0.4951 0.0357; 0.0104 0.7367 0.7484; 0.2313 0.9933 0.2821; 0.2389 0.9955 0.7732; 0.2423 0.2287 0.0146; 0.2375 0.4961 0.7931; 0.2676 0.7620 0.0330; 0.5158 0.0012 0.0275; 0.5093 0.0000 0.5364; 0.4885 0.7479 0.7609; 0.7410 0.0066 0.2827; 0.7327 0.5064 0.2886; 0.7521 0.5200 0.7849; 0.7608 0.7700 0.5374", "O": "0.1692 0.0825 0.1109; 0.0640 0.0953 0.3542; 0.1796 0.0985 0.5944; 0.0940 0.1145 0.8468; 0.1075 0.3473 0.1486; 0.1227 0.3482 0.4150; 0.1184 0.3664 0.6586; 0.1336 0.3569 0.9013; 0.1771 0.5901 0.0660; 0.0663 0.6070 0.3748; 0.1583 0.6213 0.6308; 0.0662 0.5824 0.8546; 0.1245 0.8341 0.1647; 0.1304 0.8640 0.4094; 0.1169 0.8753 0.6494; 0.1484 0.8463 0.8877; 0.4110 0.1722 0.1131; 0.3169 0.1607 0.3566; 0.4240 0.1589 0.6214; 0.3372 0.1430 0.8615; 0.3988 0.3805 0.4066; 0.3601 0.3978 0.6584; 0.3846 0.3869 0.9254; 0.4170 0.6447 0.1308; 0.3264 0.6747 0.3724; 0.4146 0.6475 0.6133; 0.3493 0.6387 0.8704; 0.3659 0.8999 0.1526; 0.3853 0.9066 0.4069; 0.3660 0.8886 0.6512; 0.4101 0.8839 0.9010; 0.6525 0.1207 0.1306; 0.5736 0.0990 0.3707; 0.6694 0.1119 0.6074; 0.5842 0.1213 0.8675; 0.5773 0.3786 0.1541; 0.6401 0.3638 0.4062; 0.6122 0.3678 0.6563; 0.6410 0.3867 0.9014; 0.6684 0.6000 0.1180; 0.5688 0.6040 0.3690; 0.6570 0.6181 0.6287; 0.6037 0.6411 0.8847; 0.6049 0.8616 0.1496; 0.6341 0.8640 0.4063; 0.6178 0.8773 0.6657; 0.6948 0.9059 0.9227; 0.8967 0.1568 0.1325; 0.8180 0.1584 0.3774; 0.9206 0.1578 0.6231; 0.8349 0.1547 0.8745; 0.8471 0.3966 0.1560; 0.8826 0.4007 0.4076; 0.8628 0.3982 0.6579; 0.8864 0.3985 0.9080; 0.9232 0.6521 0.1241; 0.8123 0.6636 0.3691; 0.9088 0.6446 0.6129; 0.8420 0.6808 0.8686; 0.8465 0.8802 0.1643; 0.8847 0.8987 0.4158; 0.8724 0.8950 0.6750"}}, "notes_on_the_results": {"doubts": ["In LDA, the reversed state of the route with the layers changing roles relaxed to a structure nearer to the tetragonal phase. It ended 0.34 Å rms from the pure tetragonal phase, with 3 atoms over 0.7 Å from its sites, and 17% of the way to the polar phase.", "In PET-MAD the free path passes through a structure 27 meV per formula unit below both polar states. The barrier that is given counts from the start, and the climb out of that structure is larger."]}, "run_times": ["tighter r²SCAN+rVV10 relaxations of the phases in our DFT code, 5 runs (94 atoms): 73 to 83 s each on 8 vCPUs (AMD EPYC, AMD EPYC 9755, Intel Xeon 6975P-C).", "one route's r²SCAN+rVV10 relaxations and elastic bands in our DFT code, with starts and steps from PET-MAD, 3 runs (94 atoms): 888 to 1,132 s each on 8 vCPUs (AMD EPYC 9755).", "a search for paths with PET-MAD, and its r²SCAN+rVV10 saddles in our DFT code, 2 runs (94 atoms): 818 to 932 s each on 16 vCPUs (AMD EPYC 9755, Intel Xeon 6975P-C).", "r²SCAN+rVV10 single points in our DFT code, with a search for lower electronic states and Bader charges (94 atoms): 1,717 s on 8 vCPUs (AMD EPYC 9755).", "the phases, bands and saddle relaxed again in r²SCAN, in our DFT code, with steps from PET-MAD (94 atoms): 1,400 s on 8 vCPUs (AMD EPYC 9755).", "tighter r²SCAN relaxations of the phases in our DFT code (94 atoms): 272 s on 8 vCPUs (AMD EPYC 9755).", "r²SCAN single points in our DFT code, with a search for lower electronic states (94 atoms): 718 s on 8 vCPUs (AMD EPYC 9755).", "the phases, bands and saddle relaxed again in PBEsol, in our DFT code, with steps from PET-MAD (94 atoms): 1,424 s on 8 vCPUs (AMD EPYC 9755).", "tighter PBEsol relaxations of the phases in our DFT code (94 atoms): 242 s on 8 vCPUs (AMD EPYC 9755).", "PBEsol single points in our DFT code, with a search for lower electronic states (94 atoms): 404 s on 8 vCPUs (AMD EPYC 9755).", "the phases, bands and saddle relaxed again in LDA, in our DFT code, with steps from PET-MAD (94 atoms): 800 s on 8 vCPUs (AMD EPYC 9755).", "tighter LDA relaxations of the phases in our DFT code (94 atoms): 206 s on 8 vCPUs (AMD EPYC 9755).", "LDA single points in our DFT code, with a search for lower electronic states (94 atoms): 192 s on 8 vCPUs (AMD EPYC 9755).", "HSE06 single points in our DFT code, with a search for lower electronic states, 2 runs (94 atoms): 13 to 65 s each on one H100.", "r²SCAN+rVV10 single points in our DFT code, with a search for lower electronic states and Berry phases (94 atoms): 2,290 s on 8 vCPUs (AMD EPYC 9755).", "r²SCAN single points in our DFT code, with a search for lower electronic states and Berry phases (94 atoms): 1,598 s on 8 vCPUs (AMD EPYC 9755).", "PBEsol single points in our DFT code, with a search for lower electronic states and Berry phases (94 atoms): 521 s on 8 vCPUs (AMD EPYC 9755).", "LDA single points in our DFT code, with a search for lower electronic states and Berry phases (94 atoms): 178 s on 8 vCPUs (AMD EPYC 9755)."]}